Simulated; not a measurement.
{"material": "amorphous SiO₂/largely crystalline HfO₂ with an oxide layer of 75% Tm and 25% C", "family": "dipole layers between amorphous silica and largely crystalline hafnia", "design": {"dopant": "Tm", "codopant": "C", "share": 25}, "added_cations_1e14_per_cm2": {"C": 1.81, "Tm": 5.44}, "method": "Learned potentials made this structure. NEP89 quenched the two films, and PET-MAD relaxed them, and then, with every mass set to 25 u, melted the middle of the stack at 5000 K, held it at 3200 K for 4.5 ps, cooled it to 1400 K in 9 ps and then to 100 K, and relaxed it. r²SCAN in our DFT code at 500 eV (PAW, Γ point, dipole correction) then relaxed it for up to 12 steps, towards 0.12 eV/Å. Atoms tagged 0 stayed where the potentials put them, and those tagged 2 moved as one body. The undoped stacks' and crystalline oxides' values were calculated beforehand in our DFT code, with the same PAW files. A threshold shift is the vacuum step of a blank, which is the same stack with a layer of HfO₂, less this stack's. The learned potential is poor for open 4f shells, so it melted Lu in place of Tm, and only the DFT relaxation tells the two apart. There Tm is trivalent, with its 4f electrons held in the core, so their levels are left out of the gap. In trials with C alone, no chain of bonds joined the silica to the hafnia in 12 of 16 cells. The shift of such a cell is that of two separate faces with the oxide between them, and not of a bonded gate stack. About half of the carbon was free CO₂.", "check_against_measurements": "This method missed its check: for six elements, differences between mean shifts were 0.32 V off, where 0.25 was allowed and predicting no change gives 0.44. That supports a large change's direction, and not its size. The other quantities are unchecked. No measured shift was compared for C. No measured shift was compared for Tm.", "limits": "There is no silicon channel, gate metal or fixed charge, and the layer was put at the interface by hand. The potentials have no explicit long-range electrostatics. PET-MAD's energies favour large dipoles more than r²SCAN's do, so it probably exaggerates differences between layers. The slab's free faces can set its gap. The melt's height is fixed by an assumed volume for each oxide, which the added thickness mostly repeats.", "note": "This is one small glass. Its step scatters from glass to glass by 0.6 to 1.2 V, depending on the layer, so only the mean of many is a prediction. A state's shares are as our DFT code divides it among the atoms, and another division would give other shares.", "caution": "Some of these results are doubtful; see the notes after them.", "zero_of_the_shifts": "The blank only adds HfO₂ to HfO₂, which should shift nothing, yet its vacuum step lies 0.26 ± 0.05 V from that of the stack with no layer, for an unknown cause. So the zero of these shifts is unsure by about that much, and those from the blank were mostly more negative than the measured ones.", "threshold_shift_of_all_cells_V": {"mean": -0.318, "standard_error": 0.092, "cells": 124, "mean_from_the_stack_with_no_layer": -0.047}, "r2SCAN": {"vacuum_step_hafnia_less_silica_eV": -1.022, "slab_gap_eV": 4.282, "highest_filled_state_shares": {"Si": 0.0, "O": 0.96, "Hf": 0.03, "C": 0.0, "Tm": 0.01}, "lowest_empty_state_shares": {"Si": 0.0, "O": 0.4, "Hf": 0.6, "C": 0.0, "Tm": 0.0}, "threshold_shift_V": -0.761, "largest_force_left_eV_per_angstrom": 0.478, "dopants": {"C": {"effective_coordination_number": 2.43, "oxygen_bond_angstrom": 1.216, "share_of_its_oxygens_on_Si": 0.0, "share_of_its_oxygens_on_Hf": 0.2}, "Tm": {"effective_coordination_number": 5.55, "oxygen_bond_angstrom": 2.247, "share_of_its_oxygens_on_Si": 0.32, "share_of_its_oxygens_on_Hf": 0.64}}, "Si_O_Si_bridges": 45, "oxygens_on_one_Si": 6, "O_O_bonds": 0}, "structure_from_the_learned_potentials": {"cell_angstrom": [10.5, 10.5, 30.0], "elements": "Si Si Si O O Si O Si O O O O O Si O Si O Si O O O Si O O Si O O O O O Si Si Si O Si Si O Si O O O O Si O Si O O O O O Si Si O O O Si Si O O O Si O O Si O O O O O O O O O O Hf O Hf Hf Hf O O Hf O O O O O O Hf Hf O Hf Hf O O Hf Hf O O Hf Hf Hf O O O Hf O Hf O Hf Hf O O O O O Hf O O Hf O O O O O O O O O O Hf O O O O O Hf O O Hf O O O Hf O O C O O Tm O Tm C O Tm Tm O O O O O Tm O Tm O", "tags": "011111111000010101011101111100100011001111100111110000000001000010010111211122221121122112212122121221212111221211121122111121211211222121222221111111111111111111111", "positions_angstrom": [[6.223, 4.49, 6.801], [6.727, 4.602, 9.761], [8.44, 2.545, 10.817], [3.364, 4.895, 14.233], [6.774, 8.498, 13.464], [1.787, 5.948, 10.509], [2.706, 7.169, 9.836], [5.758, 7.339, 14.119], [1.156, 4.838, 9.548], [4.187, 0.811, 6.15], [7.568, 8.087, 6.252], [6.368, 3.982, 8.329], [7.666, 4.291, 6.053], [2.855, 9.098, 12.96], [9.73, 7.758, 7.733], [4.112, 1.083, 12.285], [4.166, 2.169, 8.344], [9.058, 0.561, 13.174], [9.373, 4.705, 7.987], [8.818, 1.789, 12.159], [2.515, 1.42, 12.669], [1.648, 0.983, 13.965], [4.89, 8.663, 6.605], [9.284, 3.034, 15.106], [7.515, 8.986, 12.052], [7.902, 5.745, 9.592], [7.414, 7.641, 11.203], [6.844, 10.114, 11.066], [3.679, 10.112, 8.444], [10.27, 10.38, 7.461], [7.417, 0.071, 9.587], [9.988, 9.17, 8.475], [6.169, 7.696, 7.061], [6.127, 0.39, 8.626], [6.813, 6.905, 9.923], [3.386, 6.017, 13.076], [9.416, 6.224, 5.704], [9.2, 7.764, 6.198], [9.683, 3.443, 10.346], [2.664, 5.382, 11.765], [2.188, 9.897, 14.266], [2.027, 9.262, 11.563], [1.585, 8.268, 10.356], [8.571, 9.499, 9.152], [10.389, 3.931, 9.0], [6.918, 8.75, 17.178], [8.215, 1.461, 9.653], [7.094, 3.475, 10.858], [0.632, 7.057, 10.973], [7.92, 0.511, 14.256], [9.216, 4.729, 6.357], [3.746, 9.859, 6.824], [6.428, 7.874, 8.684], [5.076, 3.48, 6.195], [2.205, 9.547, 6.283], [0.645, 10.102, 6.128], [0.906, 2.618, 6.458], [0.977, 9.071, 9.095], [0.717, 1.18, 5.656], [5.639, 5.759, 10.242], [3.995, 2.358, 6.724], [5.842, 6.102, 6.763], [2.51, 2.918, 6.332], [4.596, 0.791, 9.107], [4.33, 1.022, 10.671], [0.59, 2.769, 8.078], [10.373, 3.712, 5.781], [8.986, 9.587, 12.4], [10.183, 8.895, 5.432], [4.231, 9.962, 12.754], [5.04, 2.13, 13.039], [2.792, 7.525, 13.344], [9.711, 4.629, 22.746], [9.31, 8.87, 19.197], [9.823, 7.151, 20.256], [4.451, 3.241, 20.602], [0.962, 0.494, 23.038], [6.211, 8.402, 24.135], [2.707, 3.156, 24.138], [6.211, 9.876, 22.746], [4.405, 0.714, 20.905], [6.068, 2.109, 17.042], [6.21, 1.904, 22.553], [2.641, 5.874, 18.978], [6.508, 9.055, 19.754], [4.459, 1.859, 24.511], [0.961, 1.864, 24.511], [8.008, 3.298, 20.436], [6.294, 2.272, 20.432], [9.71, 3.158, 24.138], [2.712, 9.879, 22.752], [9.552, 2.096, 20.496], [6.208, 3.154, 24.137], [1.168, 8.318, 20.058], [0.961, 7.112, 24.511], [9.714, 8.406, 24.14], [4.619, 9.916, 19.312], [2.711, 1.906, 22.552], [4.885, 8.331, 15.105], [4.46, 0.492, 23.037], [4.458, 5.74, 23.031], [7.826, 10.077, 18.562], [6.214, 7.152, 22.549], [4.519, 5.896, 20.871], [7.956, 1.859, 24.509], [5.304, 7.168, 16.941], [4.182, 5.486, 17.01], [2.765, 2.031, 20.284], [7.962, 7.109, 24.504], [0.96, 5.745, 23.035], [6.148, 7.251, 20.479], [0.957, 4.306, 24.564], [5.987, 3.423, 18.567], [0.942, 5.912, 20.955], [9.624, 1.15, 18.682], [4.459, 4.3, 24.559], [1.026, 4.65, 18.885], [10.029, 5.93, 18.753], [9.717, 1.908, 22.554], [2.711, 8.404, 24.138], [5.886, 6.359, 18.709], [2.89, 0.495, 18.798], [0.914, 10.407, 16.964], [7.957, 0.729, 20.827], [7.959, 4.302, 24.56], [7.97, 6.464, 20.844], [9.713, 9.879, 22.751], [4.008, 8.661, 17.709], [6.312, 6.313, 15.233], [6.21, 4.626, 22.746], [2.653, 7.14, 20.506], [7.758, 3.943, 13.72], [4.462, 7.107, 24.504], [2.709, 7.156, 22.551], [9.721, 7.158, 22.552], [6.08, 0.903, 18.863], [7.959, 5.741, 23.033], [0.99, 0.763, 20.872], [2.707, 4.628, 22.749], [7.96, 0.49, 23.038], [4.463, 9.549, 24.562], [7.959, 9.551, 24.563], [0.963, 9.554, 24.568], [4.469, 4.723, 19.039], [0.764, 3.663, 17.15], [1.292, 7.057, 16.355], [8.13, 3.421, 14.806], [9.577, 7.628, 15.985], [4.977, 0.505, 16.356], [10.32, 1.775, 16.584], [0.056, 0.791, 13.791], [5.528, 3.867, 14.172], [0.176, 7.339, 16.177], [4.651, 3.012, 15.891], [2.818, 3.903, 16.174], [6.59, 9.939, 15.456], [5.018, 6.396, 12.985], [7.135, 3.295, 15.695], [2.971, 3.349, 18.54], [4.218, 8.422, 20.542], [7.729, 0.823, 16.881], [0.697, 10.104, 19.058], [0.849, 3.174, 20.195], [2.984, 10.181, 16.479], [1.918, 1.828, 15.316]]}, "structure_after_r2SCAN": {"cell_angstrom": [10.5, 10.5, 30.0], "elements": "Si Si Si O O Si O Si O O O O O Si O Si O Si O O O Si O O Si O O O O O Si Si Si O Si Si O Si O O O O Si O Si O O O O O Si Si O O O Si Si O O O Si O O Si O O O O O O O O O O Hf O Hf Hf Hf O O Hf O O O O O O Hf Hf O Hf Hf O O Hf Hf O O Hf Hf Hf O O O Hf O Hf O Hf Hf O O O O O Hf O O Hf O O O O O O O O O O Hf O O O O O Hf O O Hf O O O Hf O O C O O Tm O Tm C O Tm Tm O O O O O Tm O Tm O", "tags": "011111111000010101011101111100100011001111100111110000000001000010010111211122221121122112212122121221212111221211121122111121211211222121222221111111111111111111111", "positions_angstrom": [[6.223, 4.49, 6.801], [6.717, 4.629, 9.746], [8.39, 2.558, 10.827], [3.259, 5.006, 14.168], [6.763, 8.541, 13.435], [1.778, 5.986, 10.468], [2.706, 7.175, 9.76], [5.701, 7.39, 14.062], [1.128, 4.867, 9.536], [4.187, 0.811, 6.15], [7.568, 8.087, 6.252], [6.368, 3.982, 8.329], [7.666, 4.291, 6.053], [2.89, 9.191, 12.902], [9.73, 7.758, 7.733], [4.207, 1.157, 12.263], [4.166, 2.169, 8.344], [9.105, 0.637, 13.184], [9.373, 4.705, 7.987], [8.517, 1.821, 12.239], [2.624, 1.549, 12.539], [1.702, 1.119, 13.787], [4.89, 8.663, 6.605], [9.166, 3.232, 14.908], [7.522, 8.996, 12.029], [7.907, 5.752, 9.565], [7.483, 7.64, 11.192], [6.814, 10.086, 11.041], [3.679, 10.112, 8.444], [10.27, 10.38, 7.461], [7.412, 0.07, 9.582], [9.988, 9.17, 8.475], [6.169, 7.696, 7.061], [6.127, 0.39, 8.626], [6.839, 6.919, 9.921], [3.332, 6.113, 13.014], [9.416, 6.224, 5.704], [9.2, 7.764, 6.198], [9.68, 3.408, 10.349], [2.666, 5.423, 11.705], [2.126, 10.009, 14.124], [2.146, 9.339, 11.458], [1.637, 8.299, 10.329], [8.571, 9.499, 9.152], [10.389, 3.931, 9.0], [6.651, 8.864, 17.121], [8.218, 1.452, 9.673], [7.065, 3.501, 10.831], [0.674, 7.117, 10.983], [8.366, 0.515, 14.594], [9.216, 4.729, 6.357], [3.746, 9.859, 6.824], [6.428, 7.874, 8.684], [5.076, 3.48, 6.195], [2.205, 9.547, 6.283], [0.645, 10.102, 6.128], [0.906, 2.618, 6.458], [0.977, 9.071, 9.095], [0.717, 1.18, 5.656], [5.647, 5.795, 10.233], [3.995, 2.358, 6.724], [5.842, 6.102, 6.763], [2.51, 2.918, 6.332], [4.596, 0.791, 9.107], [4.422, 1.065, 10.661], [0.59, 2.769, 8.078], [10.373, 3.712, 5.781], [8.941, 9.674, 12.419], [10.183, 8.895, 5.432], [4.283, 10.047, 12.759], [5.134, 2.198, 13.019], [2.758, 7.62, 13.277], [9.349, 4.642, 22.613], [8.975, 8.89, 19.114], [9.473, 7.135, 20.109], [4.086, 3.27, 20.458], [0.6, 0.507, 22.906], [5.849, 8.416, 24.003], [2.345, 3.169, 24.005], [5.849, 9.889, 22.614], [4.037, 0.736, 20.781], [5.824, 2.214, 16.932], [5.848, 1.917, 22.42], [2.263, 5.865, 18.823], [6.154, 9.104, 19.7], [4.097, 1.872, 24.378], [0.598, 1.877, 24.378], [7.684, 3.305, 20.339], [5.944, 2.324, 20.307], [9.348, 3.171, 24.005], [2.35, 9.892, 22.619], [9.244, 2.123, 20.384], [5.845, 3.168, 24.005], [0.834, 8.304, 19.868], [0.598, 7.125, 24.379], [9.352, 8.42, 24.007], [4.287, 9.934, 19.209], [2.349, 1.92, 22.42], [4.814, 8.407, 14.982], [4.098, 0.505, 22.905], [4.096, 5.754, 22.898], [7.511, 10.15, 18.584], [5.852, 7.166, 22.416], [4.17, 5.907, 20.722], [7.594, 1.873, 24.376], [5.012, 7.262, 16.831], [3.861, 5.613, 16.882], [2.428, 2.071, 20.138], [7.599, 7.123, 24.372], [0.598, 5.759, 22.902], [5.797, 7.277, 20.355], [0.594, 4.32, 24.432], [5.694, 3.502, 18.478], [0.581, 5.927, 20.832], [9.301, 1.135, 18.607], [4.097, 4.314, 24.426], [0.657, 4.627, 18.67], [9.658, 5.912, 18.617], [9.354, 1.922, 22.422], [2.349, 8.418, 24.005], [5.571, 6.416, 18.58], [2.563, 0.55, 18.646], [0.575, 10.512, 16.775], [7.608, 0.74, 20.675], [7.597, 4.315, 24.428], [7.611, 6.473, 20.718], [9.351, 9.892, 22.618], [3.731, 8.783, 17.533], [6.136, 6.331, 15.193], [5.848, 4.639, 22.613], [2.281, 7.114, 20.366], [7.597, 4.223, 13.665], [4.1, 7.121, 24.372], [2.347, 7.169, 22.418], [9.359, 7.171, 22.419], [5.714, 0.967, 18.742], [7.597, 5.754, 22.901], [0.643, 0.771, 20.734], [2.345, 4.642, 22.616], [7.598, 0.504, 22.905], [4.1, 9.562, 24.43], [7.597, 9.564, 24.431], [0.601, 9.568, 24.435], [4.143, 4.783, 18.878], [0.396, 3.575, 17.009], [0.721, 7.139, 16.05], [7.996, 3.597, 14.677], [9.187, 8.061, 15.433], [4.817, 0.608, 16.184], [9.702, 1.654, 16.419], [0.166, 1.029, 13.384], [5.408, 4.038, 14.133], [-0.301, 7.608, 15.75], [4.476, 3.183, 15.826], [2.542, 3.916, 16.052], [6.504, 10.028, 15.39], [4.968, 6.469, 12.899], [7.011, 3.294, 15.553], [2.669, 3.38, 18.341], [3.842, 8.419, 20.377], [7.494, 0.938, 16.882], [0.387, 10.114, 18.898], [0.52, 3.194, 20.044], [2.715, 10.432, 16.391], [1.986, 1.887, 15.163]]}, "notes_on_the_results": {"known_limit": "Where our DFT code holds a lanthanide's 4f shell in the core, it uses pslibrary's PAW files with an added f projector. That projector was set by agreement with VASP, so a repeat in VASP isn't wholly independent. "}, "run_times": ["melt and quench of 2 cells with the learned potential PET-MAD, 64 runs (165 atoms): 2,733 to 6,020 s each on 4 vCPUs (AMD EPYC).", "r²SCAN relaxation in our DFT code, 126 runs (165 atoms): 150 to 1,183 s each on 16 vCPUs (AMD EPYC, Intel Xeon).", "HSE06 single point in our DFT code, 4 runs (165 atoms): 540 to 1,807 s each on 16 vCPUs (AMD EPYC, Intel Xeon)."]}